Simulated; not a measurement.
{"formula": "Y5Bi4Te", "space_group": "Immm", "property": "relaxed structure and formation energy", "method": {"name": "r²SCAN+rVV10", "program": "our DFT code"}, "notes": ["A learned potential took the relaxation's first steps, and DFT finished it. No distortion of lower symmetry was looked for, except any that an order of spins or orbitals brings, so the crystal may be unstable against one.", "The values with spin–orbit coupling rest on a further run, with no atom moved. All the others leave it out. In our tests on six compounds, our DFT code and VASP differed by 0.01 eV per atom on average in the coupling's effect on the formation energy.", "The hull is built from a list of measured and predicted phases of these elements, in the same method. Most of those were relaxed by a learned potential and then loosely by DFT, which in a few left the potential's cell as it was.", "In our tests the cohesive energies of 22 transition metals missed by 0.4 eV per atom on average, and a compound carries its elements' errors in proportion.", "Without spin–orbit coupling, which lowers free atoms of Tl, Pb, Bi and Po, the cohesive energy is too high.", "The states at the Fermi level are averaged over about 0.1 eV.", "A label such as Y1 counts that element's sites, in the structure's order.", "The formation energy is relative to hcp Y (ferromagnetic in r²SCAN+rVV10, unlike the real metal; the moments lower that metal by about 40 meV per Y atom), rhombohedral Bi and trigonal Te."], "structure": {"cell": {"a": 4.433, "b": 6.266, "c": 22.128}, "sites": [["Y", "2a", 0, 0, 0], ["Y", "4i", 0, 0, 0.1998], ["Y", "4i", 0, 0, 0.3981], ["Bi", "4j", 0.5, 0, 0.0992], ["Bi", "4j", 0.5, 0, 0.3003], ["Te", "2d", 0.5, 0, 0.5]], "relaxed_in": "r²SCAN+rVV10", "before_relaxation": {"source": "a calculated one from the Alexandria database", "space_group": "Immm", "cell": {"a": 4.461, "b": 6.306, "c": 22.315}, "sites": [["Y", "2a", 0, 0, 0], ["Y", "4i", 0, 0, 0.2], ["Y", "4i", 0, 0, 0.399], ["Bi", "4j", 0.5, 0, 0.0993], ["Bi", "4j", 0.5, 0, 0.3005], ["Te", "2d", 0.5, 0, 0.5]]}}, "values": {"formation_energy_eV_per_atom": -1.246, "energy_above_hull_meV_per_atom": 4, "cohesive_energy_eV_per_atom": 4.69, "band_gap_eV": 0.0, "states_at_fermi_level_per_eV_per_atom": 0.23, "unenhanced_sommerfeld_coefficient_mJ_per_K2_per_mol_of_atoms": 0.55, "density_g_per_cm3": 7.61, "volume_Å3_per_atom": 30.73, "magnetic_order": "none", "formation_energy_with_spin_orbit_eV_per_atom": -1.226, "band_gap_with_spin_orbit_eV": 0.0, "states_at_fermi_level_with_spin_orbit_per_eV_per_atom": 0.24, "dimensions_of_bonding": 3, "is_polar": false, "nearest_neighbours_Å": {"Y–Bi": 3.1, "Y–Te": 3.13}, "neighbours": {"Y1": "4 Bi at 3.12 Å and 2 Te at 3.13 Å", "Y2": "6 Bi (2 at 3.13 and 4 at 3.14 Å) [octahedron]", "Y3": "4 Bi (2 at 3.10 and 2 at 3.13 Å) and 2 Te at 3.16 Å", "Bi1": "6 Y (2 at 3.12, 2 at 3.13 and 2 at 3.14 Å) [octahedron]", "Bi2": "6 Y (2 at 3.10, 2 at 3.13 and 2 at 3.14 Å) [octahedron]", "Te": "6 Y (2 at 3.13 and 4 at 3.16 Å) [TeY₆ octahedron]"}, "lowest_mixture_of_other_formulas": [{"formula": "Y6Bi5Te", "space_group": "C2/m", "share_of_atoms": 0.6, "formation_energy_eV_per_atom": -1.234, "structure_is_from": "Alexandria"}, {"formula": "Y4Bi3Te", "space_group": "I4/mmm", "share_of_atoms": 0.4, "formation_energy_eV_per_atom": -1.272, "structure_is_from": "Alexandria"}], "energy_above_that_mixture_meV_per_atom": 4}, "notes_on_the_results": {"notes": ["Another structure of this formula, one from OQMD in space group I4/m, lies 3 meV per atom below the crystal, which counts as a tie, and has nearly the same volume.", "No lower state came from starting with parallel spins."], "on_the_method": {"known_error": "On compounds with a large volume per atom in our tests, it missed measured formation enthalpies by 0.06 eV per atom and volumes by 1.7% on average. Its competing phases and elements may have used any of our builds. Put on one zero, their energies agreed within 0.13 meV per atom in nine of ten, but about one magnetic run in fifty ended in another state."}}, "run_times": {"relaxation_and_ground_state": ["The learned potential PET-MAD, first guess at the structure, which DFT may not use (10 atoms): 11 s on 4 vCPUs (AMD EPYC).", "Our DFT code, r²SCAN+rVV10 single point, 2 runs (10 atoms): 12 s (25 k-points, spin-polarised) and 15 s (120 k-points, light settings) on 4 vCPUs (AMD EPYC).", "Our DFT code, r²SCAN+rVV10 single point, 3 runs (10 atoms): from 6 s (120 k-points, spin-polarised, light settings) to 14 s (336 k-points) on 16 vCPUs (AMD EPYC), summing to 30 s.", "Our DFT code, r²SCAN+rVV10 relaxation (10 atoms, 120 k-points, 4 steps): 12 s on 16 vCPUs (Intel Xeon).", "Our DFT code, r²SCAN+rVV10 single point with band energies (10 atoms, 200 k-points, bands at 156 k-points): 15 s on 16 vCPUs (AMD EPYC).", "Our DFT code, r²SCAN+rVV10 single point with density of states (10 atoms, 64 k-points, 512-point k-mesh for the density of states): 11 s on 16 vCPUs (AMD EPYC).", "Our DFT code, r²SCAN+rVV10+SOC single point with density of states (10 atoms, 64 k-points, 512-point k-mesh for the density of states): 28 s on 16 vCPUs (AMD EPYC).", "Together these used 28 vCPU-minutes."]}}